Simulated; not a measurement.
{"formula": "MnO", "space_group": "Fm-3m", "property": "the optical frequencies, with the atoms that move in each", "method": {"name": "lattice dynamics at Γ, starting from the crystal as relaxed in LAK", "program": "VASP 6.6.1", "run_in": "LAK", "as_run": ["VASP calculated the vibrations at Γ from displacements in LAK, for the relaxed crystal, in its magnetic order and averaged over that order's domains."], "in_general": "The harmonic frequencies at the zone centre of the primitive cell are calculated in the ground state's own method and magnetic order, for a metal or an insulator. They leave out the longitudinal shift, anharmonicity and the rest of the zone, so they can't show that a crystal is stable. Against 15 or more crystals' measurements, r²SCAN's and HSE06's highest frequency was typically 2 or 3% off, more if soft. Our DFT code gives the force constants, or VASP the forces on displaced atoms, from which our own scripts take them. The scripts impose the crystal's symmetry and the acoustic sum rule, and find the modes."}, "notes": ["VASP calculated the vibrations at Γ from displacements in LAK, for the relaxed crystal, in its magnetic order and averaged over that order's domains."], "values": {"lowest_optical_vibration_at_Γ_in_cm⁻¹": 232, "highest_vibration_at_Γ_without_the_longitudinal_shift_in_cm⁻¹": 232}, "structure": {"cell": {"a": 4.462}, "sites": [["Mn", "4a", 0, 0, 0], ["O", "4b", 0.5, 0.5, 0.5]], "relaxed_in": "LAK", "starting_structure": "a measured one from the Crystallography Open Database"}, "notes_on_the_results": {"notes": ["Optical vibrations at Γ in cm⁻¹: 232 (×3). Its kinetic energy is 77% O and 23% Mn. In a polar crystal these are the transverse frequencies.", "Each element's frequency in cm⁻¹, if one of its atoms moved in every primitive cell, all in step, with the other atoms held, as a root mean square over sites and directions: Mn 110 and O 204. That leaves out the forces between an atom and its own copies, the nearest 3.2 Å away, so an atom that moved alone could be far faster. The root mean square of all the frequencies at Γ, with the three acoustic ones as zero, is 164 cm⁻¹."]}, "run_times": {"this_calculation": ["VASP, LAK forces in one displaced cell for Γ phonons, 4 runs (4 atoms, 432 k-points, spin-polarised): 93 s to 1.8 min each on 16 vCPUs, summing to 6.8 min."]}}